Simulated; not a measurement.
{"formula": "Ca2MnIrO6", "space_group": "C2/m", "property": "band gap", "method": {"name": "HSE06, without phonons or spin–orbit coupling", "program": "dft", "known_error": "In our tests on 44 magnetic insulators of 3d metals, HSE06 missed the measured gap, mostly an edge of absorption, by 0.7 eV on average, and was usually too wide."}, "notes": ["The least direct gap is taken within one spin.", "HSE06's band edges were sought on its k-mesh, at points where the ground state's bands lie at or near their edges, and where its own levels pointed to a narrower gap. So a place that symmetry doesn't fix is usually taken from those bands, and is only rough.", "HSE06 with spin–orbit coupling isn't set up here for magnets.", "Spin–orbit coupling, which is left out, may change this gap.", "An atomic sphere holds only a third to three quarters of a 4d or 5d ion's spin.", "Coordinates of k are in the reciprocal axes of the conventional cell.", "The remaining notes are on the crystal's structure and ground state.", "The magnetic orders were compared without spin–orbit coupling, which is strong on Ir, and can change which is lowest.", "r²SCAN+U can choose the wrong magnetic order, or give one to a crystal that really has none."], "caution": "Some of these results are doubtful; see the notes after them.", "values": {"band_gap_eV": 0.73, "gap_type": "indirect", "valence_top_at": "near k = (1.06, 0, −0.38)", "conduction_bottom_at": "Γ", "least_direct_gap_eV": 1.09, "least_direct_gap_at": "near k = (1.06, 0, −0.38)", "band_gap_with_spin_orbit_eV": null, "sizes_of_the_largest_moments_within_atomic_spheres_μB": {"Mn": 2.88, "Ir": 0.55, "O": 0.1}}, "structure": {"cell": {"a": 9.348, "b": 5.366, "c": 5.451, "beta": 125.35}, "sites": [["Ca", "4i", 0.2499, 0, 0.7374], ["Mn", "2a", 0, 0, 0], ["Ir", "2d", 0, 0.5, 0.5], ["O", "4i", 0.2436, 0, 0.1466], ["O", "8j", 0.0555, 0.2479, 0.3063]], "relaxed_in": "r²SCAN+U (U = 1.7 eV on Mn)", "starting_structure": "a calculated one from the Alexandria database"}, "ground_state": {"method": "r²SCAN+U", "program": "dft", "energy_above_hull_meV_per_atom": 56, "band_gap_eV": 0.0, "band_gap_with_spin_orbit_eV": 0.0, "magnetic_order": "ferrimagnetic"}, "notes_on_the_results": {"notes": ["Both edges belong to the majority spin.", "HSE06 can hold up moments and open a false gap in a compound of a 4d or 5d metal that is really a metal, as many ruthenates and molybdates are.", "The structure was relaxed as a metal's, since r²SCAN+U leaves it no gap.", "The remaining notes are on the crystal's structure and ground state.", "The crystal's relaxation began in space group P-1 with 10 atoms in the primitive cell, and ended within 0.03 Å of the higher symmetry of space group C2/m.", "Another structure of this formula, one from the Materials Project in space group P2_1/c, lies 27 meV per atom below the crystal.", "The crystal comes out as a metal with its U, which suits insulators: a U favours moments, and an order of charges or orbitals that would open a gap can be missed."]}, "run_times": {"this_property": ["HSE06 single point with band energies, 5 runs (10 atoms, 5×5×5 k-mesh, spin-polarised): from 34 s (bands at 17 k-points) to 54 s (bands at 15 k-points) on 16 vCPUs, summing to 3.6 min.", "PBEsol+U single point, 7 runs (10 atoms, 3×3×3 k-mesh, spin-polarised): 9 to 13 s each on 4 vCPUs (Intel Xeon), summing to 76 s.", "PBEsol+U search for the lowest filling of the orbitals (10 atoms, 3×3×3 k-mesh, spin-polarised, light settings): 46 s on 4 vCPUs (Intel Xeon).", "Together these used 66 vCPU-minutes."]}}